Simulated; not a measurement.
{"formula": "Cs2Se", "space_group": "Pnma", "property": "refractive index and optical absorption", "method": {"name": "r²SCAN+rVV10 by independent particles, moved to HSE06's gap, without excitons, local fields, phonons or spin–orbit coupling", "program": "dft", "known_error": "In our tests on 54 crystals with direct gaps over 1.2 eV, it missed the refractive index measured below the gap by 3% on average, while Abbe numbers were about a quarter too high, and absorption near the edge was often only half the measured."}, "notes": ["The onsets share the error of HSE06's gap. In our tests on 150 semiconductors to which it gave 1 to 4 eV, HSE06 missed the measured gap by 0.3 eV on average, and was up to about 1 eV too narrow in ionic ones.", "The remaining notes are on the crystal's structure and ground state.", "The gap in r²SCAN+rVV10 is typically 20 to 30% too narrow, by our tests."], "values": {"refractive_index_at_long_wavelengths": 2.01, "electronic_permittivity": 4.04, "refractive_index_at_589_nm": 2.12, "refractive_index_at_589_nm_by_polarisation": {"along a": 2.11, "along b": 2.11, "along c": 2.15}, "birefringence_at_long_wavelengths": 0.034, "birefringence_at_589_nm": 0.045, "abbe_number": 11, "onset_of_direct_absorption_at_1_per_μm_eV": 3.28, "onset_above_band_gap_eV": 0.37, "onset_of_direct_absorption_at_10_per_μm_eV": 3.83, "direct_absorption_at_589_nm_per_μm": 0, "efficiency_of_an_ideal_solar_cell_0.5_μm_thick_by_direct_absorption_percent": 2.5}, "structure": {"cell": {"a": 8.61, "b": 5.528, "c": 10.777}, "sites": [["Cs", "4c", 0.0292, 0.25, 0.1806], ["Cs", "4c", 0.1535, 0.25, 0.5729], ["Se", "4c", 0.2411, 0.25, 0.8893]], "relaxed_in": "r²SCAN+rVV10", "starting_structure": "a calculated one from the Materials Project"}, "ground_state": {"method": "r²SCAN+rVV10", "program": "dft", "energy_above_hull_meV_per_atom": 0, "magnetic_order": "none"}, "notes_on_the_results": {"notes": ["Every transition is moved up by 0.40 eV, which makes the least direct gap 2.93 eV, as in HSE06. That is also its band gap, to within 0.02 eV.", "The transition across r²SCAN+rVV10's least direct gap, at Γ, is forbidden or nearly so: its Kane energy 2|p|²/m is under 0.01 eV. The first transition at that point whose mean Kane energy is 1 eV or more lies 0.19 eV higher.", "Direct absorption that is under 1 per μm, but can still matter in a thick piece, begins at the least direct gap of 2.93 eV.", "Some polarisation reaches 1 per μm at 3.14 eV, and at 3.32 eV all of them do, a spread of 0.18 eV. By axis, it is first reached at 3.14 eV along a, 3.32 eV along b and 3.30 eV along c.", "Up to 10 eV, the mean ε₂, smoothed, has a peak of 7.2 at 4.7 eV.", "Sunlight (AM1.5G) offers 2.4 mA/cm² above the band gap of 2.91 eV, of which a film 500 nm thick on a mirror, with no reflection at its front, absorbs 1.0. With only the radiative loss of a perfect absorber with that gap, a film's efficiency would be 2.5%."]}, "run_times": {"this_property": ["HSE06 single point with band energies (12 atoms, 24 k-points, bands at 5 k-points): 22 s on 32 vCPUs (Intel Xeon).", "r²SCAN+rVV10 single point with independent-particle optics, 2 runs (12 atoms, 36 k-points): 33 s (1 k-point for the optics, 33 empty bands) and 6.9 min (85 empty bands) on 4 vCPUs (AMD EPYC).", "Together these used 42 vCPU-minutes."]}}